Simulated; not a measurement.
{"formula": "Y2CF", "space_group": "P2/m", "property": "magnetic ground state among collinear orders", "method": {"name": "r²SCAN", "program": "dft", "known_error": "On metals with no moment on V to Ni or in an f shell in our tests, it told rightly whether a magnet has a net moment or is an antiferromagnet in 4 of 7, gave moments to 7 of 18 that have no magnetic order, and made weak magnets' moments several times too large. Its competing phases and elements may have used any of our builds. Put on one zero, their energies agreed within 0.13 meV per atom in nine of ten, but about one magnetic run in fifty ended in another state."}, "notes": ["The moments are spins alone, and a site's is that within a sphere whose radius is about 0.4 of its atom's shortest bond.", "A label such as Y1 counts that element's sites, in the structure's order.", "r²SCAN can give a metal moments that are too large, or that the real one lacks, and can choose the wrong order."], "caution": "Some of these results are doubtful; see the notes after them.", "structure": {"cell": {"a": 6.228, "b": 3.642, "c": 6.375, "beta": 89.26}, "sites": [["Y", "2m", 0.2204, 0, 0.333], ["Y", "2n", 0.2105, 0.5, 0.8316], ["C", "1a", 0, 0, 0], ["C", "1f", 0, 0.5, 0.5], ["F", "2m", 0.3984, 0, 0.6682]], "relaxed_in": "r²SCAN", "starting_structure": "a calculated one from the Alexandria database"}, "values": {"magnetic_order": "antiferromagnetic", "kind_of_order_is_decided_in_this_method": true, "net_moment_μB_per_formula_unit": 0.0, "site_moments_μB": {"Y1": [0.07, -0.07]}, "list_of_orders": [{"order": "the ground state's order", "energy_meV_per_magnetic_atom": -12.5}, {"order": "parallel spins", "energy_meV_per_magnetic_atom": 0}, {"order": "no moments", "energy_meV_per_magnetic_atom": 53}]}, "ground_state": {"method": "r²SCAN", "program": "dft", "energy_above_hull_meV_per_atom": 56}, "notes_on_the_results": {"notes": ["By their coarse meshes of k-points, the list's energies can be several meV off.", "Spins are parallel out to 3.64 Å, and opposed in all of the Y1–Y1 pairs at 4.11 Å and in none at 5.02 Å. The spins form (100) layers 2.8 to 3.5 Å apart, two up and two down.", "This is the lowest state found from seven collinear starts. The list's distances and energies, per magnetic atom, are from rougher runs with fewer k-points, on the structure relaxed from parallel spins. With the two compared states relaxed and with the full k-points, this state lies 24 meV per magnetic atom below parallel spins. Most of the moment lies outside the spheres of the atoms that count as magnetic, so these energies aren't couplings between those atoms' spins. The atoms that count as magnetic here are half of the Y.", "The ground state's bands, in r²SCAN, touch or overlap only slightly, and that functional can close a real gap."]}}